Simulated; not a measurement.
{"formula": "CoMn3O8", "space_group": "R-3m", "property": "relaxed structure and formation energy", "method": {"name": "r²SCAN+U (U = 2.3 eV on Co and 1.7 eV on Mn)", "program": "dft", "known_error": "On oxides and halides with a U in our tests, it missed measured formation enthalpies by 0.03 eV per atom and volumes by 1% on average. Its competing phases and elements may have used any of our builds. Put on one zero, their energies agreed within 0.13 meV per atom in nine of ten, but about one magnetic run in fifty ended in another state."}, "notes": ["A learned potential took the relaxation's first steps, and DFT finished it. No distortion of lower symmetry was looked for, except any that an order of spins or orbitals brings, so the crystal may be unstable against one.", "The hull is built from a list of measured and predicted phases of these elements, in the same method. Most of those were relaxed by a learned potential and then loosely by DFT, which in a few left the potential's cell as it was.", "The energies of the metals with a U, and of O₂, F₂ and Cl₂, each have a shift that is fitted to measured formation enthalpies.", "A label such as O1 counts that element's sites, in the structure's order.", "The formation energy is relative to Co's fitted energy, Mn's fitted energy and O₂'s fitted energy.", "The relaxed crystal is itself among the listed phases, one from the Materials Project.", "In our tests on oxides, the gap in r²SCAN with a U missed measured ones by 0.5 eV on average, and was about as often too wide as too narrow.", "r²SCAN+U can choose the wrong magnetic order, or give one to a crystal that really has none."], "caution": "Some of these results are doubtful; see the notes after them.", "values": {"formation_energy_eV_per_atom": -1.514, "energy_above_hull_meV_per_atom": 117, "band_gap_eV": 1.59, "gap_is_direct": false, "least_direct_gap_eV": 1.74, "density_g_per_cm3": 4.52, "volume_Å3_per_atom": 10.76, "magnetic_order": "ferromagnetic", "kind_of_order_is_decided_in_this_method": true, "net_moment_μB_per_formula_unit": 10.0, "dimensions_of_bonding": 3, "is_polar": false, "nearest_neighbours_Å": {"Co–O": 1.88, "Mn–O": 1.91}, "neighbours": {"Co": "6 O at 1.88 Å [CoO₆ octahedron, angles 84 to 96°]", "Mn": "6 O at 1.91 Å [MnO₆ octahedron, angles 82 to 98°]", "O1": "3 Mn at 1.91 Å", "O2": "1 Co at 1.88 Å and 2 Mn at 1.91 Å"}, "shortest_distances_of_other_pairs_Å": {"Co–Mn": 2.82, "Mn–Mn": 2.86}, "lowest_mixture_of_other_formulas": [{"formula": "MnO2", "space_group": "P4_2/mnm", "share_of_atoms": 0.75, "formation_energy_eV_per_atom": -1.836, "structure_is_from": "the Materials Project"}, {"formula": "Co3O4", "space_group": "Fd-3m", "share_of_atoms": 0.194, "formation_energy_eV_per_atom": -1.309, "structure_is_from": "the Materials Project"}, {"formula": "O2", "share_of_atoms": 0.056}], "energy_above_that_mixture_meV_per_atom": 117}, "structure": {"cell": {"a": 5.716, "c": 13.692}, "sites": [["Co", "3a", 0, 0, 0], ["Mn", "9d", 0.5, 0, 0.5], ["O", "6c", 0, 0, 0.2367], ["O", "18h", 0.1468, 0.8532, 0.0869]], "relaxed_in": "r²SCAN+U (U = 2.3 eV on Co and 1.7 eV on Mn)", "before_relaxation": {"source": "a calculated one from the Alexandria database", "space_group": "R-3m", "cell": {"a": 5.849, "c": 13.857}, "sites": [["Co", "3a", 0, 0, 0], ["Mn", "9d", 0.5, 0, 0.5], ["O", "6c", 0, 0, 0.2367], ["O", "18h", 0.1454, 0.8546, 0.0864]]}}, "notes_on_the_results": {"notes": ["Through its 6 O, Co shares edges with 6 Mn. Through its 6 O, Mn shares edges with 2 Co and 4 Mn.", "Another structure of this formula, one from the Materials Project in space group R-3m too but with its atoms arranged differently, lies 25 meV per atom below the crystal. That structure has a formation energy of −1.539 eV per atom and 10.9 Å³ per atom, and is listed with 12 atoms in its primitive cell. On its own mesh of k-points, that structure's gap is 1.6 eV in r²SCAN+U (a full calculation may find another magnetic order, and a gap that differs by about 1 eV).", "Occupations of the d shells' natural orbitals, out of 1 for each spin, with U = 2.3 eV on Co and 1.7 eV on Mn: Co, majority 1.00, 0.99 × 2, 0.56 × 2 and minority 0.99 × 2, 0.39 × 2, 0.20; Mn, majority 0.99 × 3, 0.51 × 2 and minority 0.33, 0.32, 0.13, 0.10, 0.09.", "The electrons with a U may settle in several states, and this is the lowest that a search found in this cell.", "The band gap runs from the top of the valence bands at a point near k = (0.28, 0.28, 0) in the majority spin to the bottom of the conduction bands at Γ in the other. The least direct gap within one spin lies at Γ. Here k is in the reciprocal axes of the conventional cell."]}, "run_times": {"relaxation_and_ground_state": ["The learned potential PET-OMat, first guess at the structure, which DFT may not use (12 atoms): 9 s on 4 vCPUs (Intel Xeon).", "r²SCAN+U single point, 23 runs: from 5 s (12 atoms, 4×4×4 k-mesh, light settings) to 21 s (24 atoms, 32 k-points, spin-polarised, light settings) on 4 vCPUs (AMD EPYC), summing to 4.9 min.", "r²SCAN+U single point, 2 runs (24 atoms, spin-polarised): 12 s (32 k-points, light settings) and 14 s (200 k-points) on 16 vCPUs (AMD EPYC).", "r²SCAN+U search for the lowest filling of the orbitals, 3 runs (12 atoms, spin-polarised, light settings): from 8 s to 38 s (both of those: 3×3×3 k-mesh) on 4 vCPUs (AMD EPYC), summing to 83 s.", "r²SCAN+U relaxation (12 atoms, 4×4×4 k-mesh, spin-polarised, 6 steps): 16 s on 4 vCPUs (AMD EPYC).", "r²SCAN+U relaxation (24 atoms, 32 k-points, spin-polarised, 5 steps): 11 s on 16 vCPUs (AMD EPYC).", "r²SCAN+U single point with band energies, 2 runs (12 atoms, 400 k-points, spin-polarised): 7 s (bands at 62 k-points) and 11 s (bands at 33 k-points) on 16 vCPUs.", "Together these used 41 vCPU-minutes."]}}